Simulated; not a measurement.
{"formula": "BaCuV2O7", "space_group": "Pnma", "property": "band gap and magnetic moments under pressure", "method": {"name": "r²SCAN, from cells of slightly less and more volume with the shape and atoms relaxed, at 0 K", "program": "dft", "known_error": "In our tests of r²SCAN on nine mostly stiff crystals without moments, the gap's dE/d ln V was on average 1.0 eV from the measured one and its dE/dP 7 meV per GPa, though a soft crystal's error per GPa can be many times that, and those tests say nothing of a magnet's slopes."}, "notes": ["The remaining notes are on the crystal's structure and ground state.", "r²SCAN can choose the wrong magnetic order, or give one to a crystal that really has none."], "caution": "Some of these results are doubtful; see the notes after them.", "values": {"gap_slope_with_pressure_meV_per_GPa": 5.6, "gap_slope_with_log_volume_eV": -0.46, "least_direct_gap_slope_with_log_volume_eV": -0.76, "log_moment_slope_with_log_volume": 0.03, "hydrostatic_bulk_modulus_GPa": 80.8}, "structure": {"cell": {"a": 15.068, "b": 5.494, "c": 7.483}, "sites": [["Ba", "4c", 0.2009, 0.25, 0.1171], ["Cu", "4c", 0.1328, 0.25, 0.6143], ["V", "4c", 0.3941, 0.25, 0.8568], ["V", "4c", 0.4097, 0.25, 0.3862], ["O", "4c", 0.0174, 0.25, 0.1396], ["O", "4c", 0.374, 0.25, 0.6185], ["O", "4c", 0.4965, 0.25, 0.9192], ["O", "8d", 0.142, 0.4995, 0.7976], ["O", "8d", 0.1622, 0.4996, 0.4372]], "relaxed_in": "r²SCAN", "starting_structure": "a measured one from the Crystallography Open Database"}, "ground_state": {"method": "r²SCAN", "program": "dft", "energy_above_hull_meV_per_atom": 0, "band_gap_eV": 1.4, "magnetic_order": "ferromagnetic", "kind_of_order_is_decided_in_this_method": false}, "notes_on_the_results": {"notes": ["With 2% less and more volume (steps of 0.02 in ln V), and the shape and atoms relaxed, in the same magnetic order, the pressure changes by +1.71 and −1.52 GPa, which is a bulk modulus of 80.8 GPa. Each 1% of volume changes a by 0.51%, b by 0.27% and c by 0.22%.", "The r²SCAN gap changes by +9 meV when squeezed and by −9 meV when stretched, so dE/d ln V is −0.46 eV and dE/dP is 5.6 meV per GPa.", "The least direct gap changes by +16 meV when squeezed and by −15 meV when stretched, so its dE/d ln V is −0.76 eV and its dE/dP is 9.5 meV per GPa.", "The integral of the spin density's size, which is 0.10 μB per atom, changes by −0.06% when squeezed and by +0.06% when stretched, so d ln m/d ln V is 0.03. The net moment doesn't change.", "A slope of under 1 eV in the volume is within the method's error, so even its sign is unsure.", "The remaining notes are on the crystal's structure and ground state.", "The magnetic order is undecided, since the lowest states are too close to rank with confidence.", "Without a U, the gap in r²SCAN of a compound with moments on an open d shell can be several times too narrow."]}, "run_times": {"this_property": ["r²SCAN relaxation in a fixed cell, 6 runs (44 atoms, 64 k-points, spin-polarised): from 82 s (4 steps) to 2.5 min (6 steps) on 16 vCPUs (AMD EPYC), summing to 11 min.", "r²SCAN single point with band energies, 3 runs (44 atoms, 64 k-points, spin-polarised): from 46 s to 69 s (both of those: bands at 31 k-points) on 16 vCPUs (AMD EPYC), summing to 2.9 min.", "Together these used 3.8 vCPU-hours."]}}